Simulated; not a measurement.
{"formula": "K2SiF6", "space_group": "Fm-3m", "property": "refractive index and optical absorption", "method": {"name": "r²SCAN by independent particles, moved to HSE06's gap, without excitons, local fields, phonons or spin–orbit coupling", "program": "dft", "known_error": "In our tests on 54 crystals with direct gaps over 1.2 eV, it missed the refractive index measured below the gap by 3% on average, while Abbe numbers were about a quarter too high, and absorption near the edge was often only half the measured."}, "notes": ["The onsets rest on HSE06's gap, which is too narrow in such halides, and leave out excitons, which lower a real edge and so take back part of that error. In our tests on five, that gap lay from 1.5 eV under the measured edge of absorption to 0.3 above it.", "The remaining notes are on the crystal's structure and ground state.", "The gap of a halide in r²SCAN is typically 25 to 35% too narrow, by our tests."], "values": {"refractive_index_at_long_wavelengths": 1.37, "electronic_permittivity": 1.88, "refractive_index_at_589_nm": 1.37, "abbe_number": 140, "onset_of_direct_absorption_at_1_per_μm_eV": 10.6, "onset_above_band_gap_eV": 0.68, "onset_of_direct_absorption_at_10_per_μm_eV": 10.98, "direct_absorption_at_589_nm_per_μm": 0, "efficiency_of_an_ideal_solar_cell_0.5_μm_thick_by_direct_absorption_percent": 0.0}, "measured": ["The measured optical gap is 9.6 eV, at the exciton peak, at 7.3 K, by luminescence excitation spectroscopy, on a powder, taken here to be of the form with space group Fm-3m (Herm, thesis, 2025).", "The measured refractive index is 1.34, for visible light (assessed by Fleischer et al., U.S. Geological Survey Bulletin 1627, 1984).", "A measured optical gap includes the effect of vibrations, which usually narrow it, by as much as 1 eV in the widest gaps. The exciton's binding lowers it too, and only some calculations include that. It can lie above a calculated one where the gap is indirect or forbidden, or where it is read from a Tauc plot, which depends on the kind of transition that is assumed.", "An index that is measured with visible or near-infrared light lies above its long-wavelength limit, and the more so the nearer the light is to the gap.", "Measured: refractive index 1.34 (hieratite, at 589 nm).", "Measured: refractive index 1.339 (single crystal, at 589 nm, 298 K)."], "structure": {"cell": {"a": 8.041}, "sites": [["K", "8c", 0.25, 0.25, 0.25], ["Si", "4a", 0, 0, 0], ["F", "24e", 0.2109, 0, 0]], "relaxed_in": "r²SCAN", "starting_structure": "a measured one from the Crystallography Open Database"}, "ground_state": {"method": "r²SCAN", "program": "dft", "energy_above_hull_meV_per_atom": 0, "magnetic_order": "none"}, "notes_on_the_results": {"notes": ["Every transition is moved up by 1.32 eV, which makes the least direct gap 9.91 eV, as in HSE06. That is also its band gap.", "The transition across r²SCAN's least direct gap, at Γ, is forbidden or nearly so: its Kane energy 2|p|²/m is under 0.01 eV. The first transition at that point whose mean Kane energy is 1 eV or more lies 0.70 eV higher.", "Direct absorption that is under 1 per μm, but can still matter in a thick piece, begins at the least direct gap of 9.91 eV.", "Up to 17 eV, the mean ε₂, smoothed, has peaks of 1.9 at 14.0 eV and 1.1 at 16.0 eV."]}, "run_times": {"this_property": ["HSE06 single point (9 atoms, 4×4×4 k-mesh): 5 s on 16 vCPUs (AMD EPYC).", "r²SCAN single point with independent-particle optics, 2 runs (9 atoms, 5×5×5 k-mesh): 6 s (1 k-point for the optics, 25 empty bands) and 28 s (37 empty bands) on 4 vCPUs (AMD EPYC).", "Together these used 3.6 vCPU-minutes."]}}